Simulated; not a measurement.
{"formula": "Ba2ZnSi3", "space_group": "Fmmm", "property": "orbital make-up of the electronic states", "method": {"name": "r²SCAN, with Löwdin's projections of the states", "program": "our DFT code", "known_error": "In our tests on 61 crystals, our DFT code and VASP agreed within 0.05 eV on a centre and 1 point on a share nine times in ten, but another choice of orbitals often changes a share by 10 to 60% of itself, and typically moves a centre by 0.1 eV, or by 0.3 for an early metal's d and 0.7 for a metal's p."}, "notes": ["Our DFT code projects the states on free atoms' orbitals, made orthogonal by Löwdin's method, and our own script averages over energy, so counts and shares are approximate.", "A shell's centre is the mean energy of the middle 80% of its filled states, over all its element's atoms, and its marks are the means around their 10% and 90% points. Its count includes its share of the bonds, so a formally empty shell has one too.", "In our tests against measurement (in arXiv:1505.05245 and arXiv:2007.11150), r²SCAN put the d states of Zn and Cd 1.6 to 3.2 eV too high.", "Energies are from the Fermi level, and states are counted down to −17 eV. A shell may have gaps between its marks, so its centre is a mean and needn't be a level. Weight in a distant band can pull a mark far out, and the centre too.", "Densities of states are of both spins, and are converged to about 5%, except beside narrow peaks and in dips. Those at the Fermi level are averaged over about 0.1 eV, so beside a steep edge they take in its tail.", "The rest of the states lies in shells that aren't named, such as most elements' outer s, or in no orbital, as between the atoms. Most metals' empty p shells aren't projected on, so their neighbours' counts and shares take in part of that weight.", "The empty d shell of Ba is projected on for the shares, and not for the counts.", "The d shell of Ba is wide enough to take in part of the neighbours' states, so its weight at the Fermi level can be too high.", "These states are calculated without spin–orbit coupling, which would split Ba 5p."], "structure": {"cell": {"a": 8.361, "b": 10.253, "c": 14.467}, "sites": [["Ba", "8f", 0.25, 0.25, 0.25], ["Ba", "8h", 0, 0.2428, 0], ["Zn", "8i", 0, 0, 0.334], ["Si", "8i", 0, 0, 0.1653], ["Si", "16n", 0.2492, 0, 0.0826]], "relaxed_in": "r²SCAN", "starting_structure": "a calculated one, made by putting other elements into a structure from the Materials Project or the Crystallography Open Database and relaxing it with the learned potential PET-OMat"}, "values": {"filled_shells": {"Ba 5p": {"electrons_per_atom": 6.0, "centre_eV": -13.82, "lower_mark_eV": -14.2, "upper_mark_eV": -13.1}, "Zn 3d": {"electrons_per_atom": 10.0, "centre_eV": -7.84, "lower_mark_eV": -8.2, "upper_mark_eV": -7.5}, "Si 3p": {"electrons_per_atom": 3.6, "centre_eV": -3.03, "lower_mark_eV": -7.6, "upper_mark_eV": -1.0}}, "states_at_the_fermi_level_per_eV_per_atom": 0.49, "mean_states_per_eV_per_atom_in_ranges_from_the_fermi_level": {"−1.5 to 0 eV": 0.35, "−0.3 to 0 eV": 0.4, "0 to 0.3 eV": 0.45, "0 to 1.5 eV": 0.44}, "shares_at_the_fermi_level_percent": {"Ba 5d": 61, "Si 3p": 24, "the rest": 14}, "states_at_the_fermi_level_per_eV_per_atom_of_its_element": {"Ba 5d": 0.9, "Zn 3d": 0.011, "Si 3p": 0.24}}, "ground_state": {"method": "r²SCAN", "program": "our DFT code", "energy_above_hull_meV_per_atom": 0, "magnetic_order": "none"}, "notes_on_the_results": {"notes": ["Within 1.5 eV of the Fermi level the density of states, per eV and atom and averaged over about 0.1 eV, is highest (0.64) at +1.40 eV. Within 1.5 eV of the Fermi level it is lowest (0.15) at −0.55 eV."]}, "run_times": {"this_property": ["Our DFT code, r²SCAN single point with density of states, 2 runs (12 atoms, 6×6×6 k-mesh, 11×11×11 k-mesh for the density of states): 28 to 37 s each on 16 vCPUs (AMD EPYC).", "Of these, the runs added for the analysis of the shells (methods run: r²SCAN) used 9.9 vCPU-minutes.", "Of these, the runs added for the analysis of the Fermi level (methods run: r²SCAN) used 7.5 vCPU-minutes.", "A calculation may also rest on runs that weren't added for it."]}}